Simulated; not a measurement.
{"formula": "Na3LaEr2Te6", "space_group": "C2/m", "property": "relaxed structure and formation energy", "method": {"name": "r²SCAN+rVV10", "program": "our DFT code"}, "notes": ["A learned potential took the relaxation's first steps, and DFT finished it. No distortion of lower symmetry was looked for, except any that an order of spins or orbitals brings, so the crystal may be unstable against one.", "The values with spin–orbit coupling rest on a further run, with no atom moved. All the others leave it out. In our tests on six compounds, our DFT code and VASP differed by 0.01 eV per atom on average in the coupling's effect on the formation energy.", "The hull is built from a list of measured and predicted phases of these elements, in the same method. Most of those were relaxed by a learned potential and then loosely by DFT, which in a few left the potential's cell as it was.", "A label such as Na1 counts that element's sites, in the structure's order.", "The formation energy is relative to bcc Na, double hcp La, hcp Er (taken without spin, though weak 5d moments would lower that metal by about 20 meV per atom in r²SCAN with 4f frozen) and trigonal Te.", "Our list of phases has no other structure of this formula, so none was compared.", "Er is calculated as trivalent, with its 4f electrons held in the core, so their moment and levels are left out. Its PAW file is pslibrary's, regenerated with an added f projector that was set by agreement with VASP.", "Holding 4f in the core leaves false steps in formation energy from one lanthanide to the next. The energy above the hull mostly cancels these steps. A frozen 4f shell overstates the lanthanides' contraction. In our r²SCAN tests against measured cells, insulators' volumes were typically 2% too large with Pr or Nd and 1 to 2% too small with Dy to Tm, against 0.5% too large with Y, La or Lu.", "The gap in r²SCAN+rVV10 is typically 20 to 30% too narrow, by our tests.", "With spin–orbit coupling a gap in r²SCAN+rVV10 is usually too narrow, so it needn't be nearer the real one than the gap without.", "Its values with spin–orbit coupling are our DFT code's without it, plus the changes that VASP finds in r²SCAN, since our DFT code can't add it with our PAW files that hold 4f electrons in the core."], "structure": {"cell": {"a": 7.696, "b": 13.337, "c": 7.848, "beta": 109.15}, "sites": [["Na", "2a", 0, 0, 0], ["Na", "4g", 0, 0.3377, 0], ["La", "2d", 0, 0.5, 0.5], ["Er", "4h", 0, 0.1674, 0.5], ["Te", "4i", 0.2316, 0, 0.7367], ["Te", "8j", 0.247, 0.1735, 0.2627]], "relaxed_in": "r²SCAN+rVV10", "before_relaxation": {"source": "a calculated one from the Alexandria database", "space_group": "C2/m", "cell": {"a": 7.761, "b": 13.448, "c": 7.986, "beta": 108.97}, "sites": [["Na", "2a", 0, 0, 0], ["Na", "4g", 0, 0.3369, 0], ["La", "2d", 0, 0.5, 0.5], ["Er", "4h", 0, 0.1673, 0.5], ["Te", "4i", 0.2314, 0, 0.7334], ["Te", "8j", 0.2486, 0.1731, 0.2664]]}}, "values": {"formation_energy_eV_per_atom": -1.577, "energy_above_hull_meV_per_atom": 6, "band_gap_eV": 1.61, "gap_is_direct": false, "least_direct_gap_eV": 2.1, "density_g_per_cm3": 5.71, "volume_Å3_per_atom": 31.7, "magnetic_order_without_4f_moments": "none", "formation_energy_with_spin_orbit_eV_per_atom": -1.563, "band_gap_with_spin_orbit_eV": 1.32, "least_direct_gap_with_spin_orbit_eV": 1.97, "dimensions_of_bonding": 3, "is_polar": false, "nearest_neighbours_Å": {"Er–Te": 3.06, "Na–Te": 3.14, "La–Te": 3.2}, "neighbours": {"Na1": "6 Te (2 at 3.14 and 4 at 3.26 Å) [NaTe₆ octahedron, angles 86 to 94°]", "Na2": "6 Te (2 at 3.18, 2 at 3.23 and 2 at 3.27 Å) [NaTe₆ octahedron, angles 85 to 96°]", "La": "6 Te at 3.20 Å [LaTe₆ octahedron]", "Er": "6 Te (2 at 3.06 and 4 at 3.07 Å) [ErTe₆ octahedron]", "Te1": "2 Er at 3.07 Å, 3 Na (1 at 3.14 and 2 at 3.23 Å) and 1 La at 3.20 Å", "Te2": "2 Er at 3.06 and 3.07 Å, 3 Na (1 at 3.18, 1 at 3.26 and 1 at 3.27 Å) and 1 La at 3.20 Å"}, "lowest_mixture_of_other_formulas": [{"formula": "NaErTe2", "space_group": "R-3m", "share_of_atoms": 0.667, "formation_energy_eV_per_atom": -1.552, "structure_is_by_analogy": true}, {"formula": "NaLaTe2", "space_group": "R-3m", "share_of_atoms": 0.333, "formation_energy_eV_per_atom": -1.645, "structure_is_by_analogy": true}], "energy_above_that_mixture_meV_per_atom": 6}, "notes_on_the_results": {"notes": ["Through its 6 Te, each Na shares edges with 6 Na, 2 La and 4 Er, and corners with 2 La and 4 Er. Through its 6 Te, La shares edges with 6 Na and 6 Er, and corners with 6 Na. Through its 6 Te, Er shares edges with 6 Na, 3 La and 3 Er, and corners with 6 Na.", "No moments survive from a start with parallel spins.", "The band gap is indirect, from Γ to the zone-boundary point k = (0, 1, 0). The least direct gap lies at a point near k = (0, 0.8, 0). Here k is in the reciprocal axes of the conventional cell.", "In VASP's r²SCAN, the gap with spin–orbit coupling is 1.35 eV, against 1.64 eV without it. Its band edges weren't searched for again with spin–orbit coupling, so its gap with that may be too wide."], "on_the_method": {"known_error": "On compounds with a large volume per atom in our tests, it missed measured formation enthalpies by 0.06 eV per atom and volumes by 1.7% on average. Its competing phases and elements may have used any of our builds. Put on one zero, their energies agreed within 0.13 meV per atom in nine of ten, but about one magnetic run in fifty ended in another state."}}, "run_times": {"relaxation_and_ground_state": ["The learned potential PET-OMat, first guess at the structure, which DFT may not use (12 atoms): 10 s on 4 vCPUs (AMD EPYC).", "Our DFT code, r²SCAN+rVV10 single point (12 atoms, 3×3×3 k-mesh, spin-polarised): 13 s on 4 vCPUs (AMD EPYC).", "Our DFT code, r²SCAN+rVV10 single point (12 atoms, 108 k-points): 14 s on 16 vCPUs (Intel Xeon).", "Our DFT code, r²SCAN+rVV10 relaxation (12 atoms, 3×3×3 k-mesh, 5 steps): 6 s on 16 vCPUs (AMD EPYC).", "Our DFT code, r²SCAN+rVV10 single point with band energies, 3 runs (12 atoms, 3×3×3 k-mesh): from 11 s (bands at 69 k-points) to 14 s (bands at 45 k-points) on 16 vCPUs (Intel Xeon), summing to 36 s."]}}